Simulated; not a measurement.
{"series": "Films of TiSi (FeB type) with diffuse faces", "what_changes": "the face and the current's direction", "about": "These values are gathered from the members' own records, and the series may have further members that aren't given here. A pair of members is compared in the methods that have both. The methods disagree on it if two put it in opposite orders, each by more than any stated margin, and it's otherwise too close to tell if one is within that margin. Signs are counted likewise. A percentage is null where the mean size is within the margin. Agreement between methods doesn't show that they're right.", "quantities": [{"quantity": "the resistivity at 10 nm and 295 K, in µΩ cm", "methods_and_checks": ["Plane-wave PAW DFT, on perfect crystals, each at its functional's own 0 K lattice. Each film or square line is a flawless single crystal at 295 K, with the bulk's bands, and with walls that are assumed to scatter every electron diffusely. Grain boundaries, liners, surface states and confinement are left out, so the narrowest widths only show that model's limit. It's solved in the relaxation-time approximation, in which each state takes the transport time of the nearest patch of the Fermi surface in the bulk's full Boltzmann solution for scattering by phonons. A mean is over 192 evenly spread orientations, as for long grains in series. This model passed its lab check on elemental metals' films. With diffuse faces the main method differed from 16 measured rises in resistivity of thin single-crystal films, of 6 elemental metals and nearly all from one laboratory, by 39% on average (12 too low), where our limit for passing is 50%, and gave about half of the one magnet's. It differed from 12 less certain values by a factor of 1.5 on average. An earlier study of this model missed a stricter limit on more films. Lines are unchecked. No compound has a firm check. The indices count a conventional cell whose a, b and c are 6.51, 3.63 and 4.99 Å."], "members": [{"member": "(001), with the current along [010]", "r²SCAN": 32.0, "PBEsol": 32.0, "RPBE": 34.9}, {"member": "(001), with the current at right angles to [010]", "r²SCAN": 33.8, "PBEsol": 31.7, "RPBE": 35.5}, {"member": "(100), with the current along [010]", "r²SCAN": 34.7, "PBEsol": 34.0, "RPBE": 37.5}, {"member": "(100), with the current at right angles to [010]", "r²SCAN": 33.7, "PBEsol": 31.4, "RPBE": 35.4}, {"member": "(010), with the current along [001]", "r²SCAN": 35.0, "PBEsol": 32.7, "RPBE": 36.6}, {"member": "(010), with the current at right angles to [001]", "r²SCAN": 37.7, "PBEsol": 35.2, "RPBE": 39.2}, {"member": "(110), with the current along [001]", "r²SCAN": 34.9, "PBEsol": 32.6, "RPBE": 36.4}, {"member": "(110), with the current at right angles to [001]", "r²SCAN": 35.3, "PBEsol": 33.4, "RPBE": 37.0}, {"member": "(101), with the current along [010]", "r²SCAN": 34.4, "PBEsol": 34.1, "RPBE": 37.2}, {"member": "(101), with the current at right angles to [010]", "r²SCAN": 37.3, "PBEsol": 35.1, "RPBE": 38.8}, {"member": "(011), with the current along [01-1]", "r²SCAN": 36.2, "PBEsol": 33.8, "RPBE": 37.9}, {"member": "(011), with the current at right angles to [01-1]", "r²SCAN": 37.5, "PBEsol": 35.1, "RPBE": 39.0}, {"member": "(111), with the current along [01-1]", "r²SCAN": 35.7, "PBEsol": 33.2, "RPBE": 37.4}, {"member": "(111), with the current at right angles to [01-1]", "r²SCAN": 35.6, "PBEsol": 33.6, "RPBE": 37.3}], "agreement": {"margin": 0.4, "all methods": {"on_each_member's_sign": {"agree": 14, "disagree": 0}, "on_each_pair's_order": {"agree": 64, "disagree": 8, "too_close_to_tell": 19}}, "PBEsol against r²SCAN": {"on_each_member's_sign": {"agree": 14, "disagree": 0}, "on_each_pair's_order": {"agree": 64, "disagree": 8, "too_close_to_tell": 19}, "mean_difference": -1.85, "mean_absolute_difference_as_percent_of_the_mean_size": 5.2, "mean_absolute_difference_in_changes_between_members_as_percent_of_their_mean_size": 46.4}, "RPBE against r²SCAN": {"on_each_member's_sign": {"agree": 14, "disagree": 0}, "on_each_pair's_order": {"agree": 69, "disagree": 3, "too_close_to_tell": 19}, "mean_difference": 1.88, "mean_absolute_difference_as_percent_of_the_mean_size": 5.3, "mean_absolute_difference_in_changes_between_members_as_percent_of_their_mean_size": 27.5}}}]}